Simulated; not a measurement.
{"material": "amorphous Zr₅₇Hf₄₃ oxynitride with 35% N", "family": "amorphous high-κ oxides", "design": {"base": "Zr", "second": "Hf", "second_percent": 43, "third": null, "third_percent": 0, "fourth": null, "fourth_percent": 0, "nitrogen": 35}, "nominal_atomic_percent": {"Hf": 15.91, "N": 22.05, "O": 40.94, "Zr": 21.09}, "method": "One cell of this glass, which learned potentials quenched from the melt and DFT then relaxed. One cell's values scatter about the glass's. Springs kept the hot anions from pairing. So fast a quench leaves more disorder than a real glass has, and the composition may really crystallise or unmix. VASP then calculated the cells in r²SCAN+rVV10 at one k-point, without spin. A cell counts as relaxed if no force is over 0.15 eV/Å. A learned potential proposes how the ions follow a strain or a field, and directions in which it slides are pinned. That can leave one cell's modulus a fifth too high. The moduli are Voigt's averages, an upper bound. Neighbours are counted within 1.32 times the cation's usual distance to its three nearest anions, and their means are over the cations. The mean bond length averages each kind of bond's median. The formation energy is from the elements' crystals and molecules, whose runs had their own cutoff and k-meshes, with no correction. The electrons' responses are plain r²SCAN's. The spectrum is of independent electrons on a finer mesh, with the empty bands raised by HSE06's shift. Tauc's line is fitted where α is 30,000 to 200,000 per cm, and no gap is given where it ends well below the cells' lowest transitions. The index is at 633 nm, from ε∞ in a finite field, with that spectrum's dispersion.", "check_against_measurements": {"summary": "Against measurements on dense films and bulk glasses of oxides and oxynitrides, this method's mean error, and its root-mean-square error in a change, were: density 1% low and 5% (45 cases); Young's modulus 18% low and 21% (29 cases); index 1% high and 3% (34 cases); dielectric constant κ 3% low and 37% (76 cases); Tauc gap 13% low and 23% (31 cases, and 1 with no value). Over amorphous materials of all sorts, they were 1% high and 2% for 50 bond lengths, and 1% high and 13% for 53 coordination numbers. No formation energy or thermal conductivity was compared.", "properties": {"density": {"bar": "met", "least_change_taken_as_resolved": "12%"}, "Young's modulus": {"bar": "missed, with an error in a change of 21% (23% among films), against a bar of 11% and 64% for predicting no change", "least_change_taken_as_resolved": "26%"}, "refractive index": {"bar": "missed, with an error in a change of 4.1% among films, against a bar of 3.5% and 19% for predicting no change", "least_change_taken_as_resolved": "7%"}, "dielectric constant κ": {"bar": "missed, with an error in a change of 37% (45% among films), against a bar of 15% and 90% for predicting no change", "least_change_taken_as_resolved": "57%"}, "Tauc gap": {"bar": "missed, with an error in a change of 23%, against a bar of 9% and 39% for predicting no change", "least_change_taken_as_resolved": "26%"}, "mean bond length": {"bar": "missed, with an error in a change of 2.7% among films, against a bar of 2% and 22% for predicting no change", "least_change_taken_as_resolved": "4%"}, "mean coordination number": {"bar": "missed, with an error in a change of 13% (15% among films), against a bar of 10% and 69% for predicting no change", "least_change_taken_as_resolved": "17%"}}}, "known_limit": "In the comparison with measurements, five of nine films with much La or Zr had a calculated κ of 1.6 to 1.8 times the measured one, though two of LaLuO₃ had a third too little. So a rise in κ that comes from adding either may not be real.", "atoms_in_the_cell": {"Hf": 16, "N": 22, "O": 41, "Zr": 21}, "density_g_per_cm3": 7.432, "youngs_modulus_gpa": 154.121, "mean_coordination": 6.162, "mean_bond_length_angstrom": 2.147, "formation_energy_ev_per_atom": -2.957, "static_dielectric_constant": 24.431, "refractive_index": 2.436, "tauc_gap_ev": 3.314, "bulk_modulus_gpa": 145.287, "shear_modulus_gpa": 58.238, "electronic_dielectric_constant": 5.588, "hse06_gap_between_levels_at_gamma_ev": 3.359, "failures": [], "structure_from_the_learned_potential": {"cubic_cell_side_angstrom": 10.885, "positions_angstrom": {"Hf": [[1.512, 5.865, 10.39], [0.137, 0.599, 3.084], [3.95, 3.961, 4.475], [6.598, 8.983, 9.006], [7.826, 2.715, 9.186], [10.061, 2.527, 0.511], [1.903, 0.969, 6.13], [2.023, 2.78, 9.397], [5.39, 9.714, 1.746], [7.423, 4.296, 3.364], [3.556, 7.512, 2.501], [6.797, 6.232, 7.992], [5.411, 2.565, 1.136], [1.635, 10.651, 0.431], [0.358, 8.299, 8.089], [10.708, 3.587, 4.244]], "N": [[4.004, 7.813, 6.234], [5.679, 7.615, 1.879], [4.263, 9.335, 3.668], [0.034, 9.696, 9.657], [0.216, 9.803, 1.706], [1.769, 7.781, 3.639], [3.1, 6.768, 0.578], [5.35, 0.794, 2.33], [0.715, 1.504, 10.5], [8.69, 3.158, 4.477], [7.242, 2.777, 1.994], [9.3, 4.073, 10.173], [0.142, 6.417, 0.884], [9.51, 8.225, 4.024], [5.042, 7.293, 9.204], [3.552, 2.033, 5.217], [2.138, 0.928, 2.17], [7.524, 7.035, 9.822], [6.055, 2.01, 10.065], [0.015, 2.673, 2.413], [6.717, 0.73, 5.122], [5.55, 10.545, 7.817]], "O": [[10.667, 5.778, 3.742], [2.131, 7.42, 8.909], [8.488, 5.667, 7.041], [3.3, 9.372, 1.168], [5.156, 5.142, 7.428], [10.479, 6.534, 9.062], [1.597, 10.65, 4.438], [1.38, 7.209, 6.358], [3.637, 5.891, 3.675], [1.383, 3.95, 0.229], [7.828, 6.149, 4.24], [5.891, 4.005, 4.505], [8.988, 8.033, 1.264], [5.221, 4.471, 0.271], [6.879, 4.505, 9.127], [1.853, 4.021, 3.735], [3.903, 2.153, 8.171], [0.39, 1.896, 5.147], [9.271, 0.846, 1.684], [6.815, 2.397, 7.316], [3.491, 2.247, 10.803], [9.242, 0.116, 6.988], [1.017, 4.353, 8.623], [9.703, 8.158, 6.717], [9.339, 2.741, 7.689], [2.929, 4.935, 6.047], [3.24, 4.768, 9.252], [1.233, 9.875, 6.944], [7.683, 5.752, 1.59], [2.902, 10.359, 9.687], [3.718, 10.578, 5.897], [1.174, 1.607, 7.889], [7.442, 9.921, 2.004], [7.009, 8.819, 4.552], [5.39, 9.773, 10.545], [9.24, 0.264, 4.266], [8.171, 9.794, 9.747], [6.871, 8.176, 7.121], [9.023, 1.275, 10.035], [10.803, 4.889, 6.014], [4.006, 3.23, 2.536]], "Zr": [[8.734, 9.527, 5.44], [7.655, 7.701, 2.842], [4.643, 0.578, 9.444], [2.098, 2.957, 1.839], [7.463, 0.97, 3.004], [4.953, 3.8, 9.124], [5.922, 6.345, 0.229], [9.21, 9.967, 0.541], [5.258, 1.336, 6.448], [3.557, 8.331, 10.172], [10.451, 0.536, 8.705], [9.481, 6.495, 5.365], [2.363, 8.871, 5.388], [10.088, 4.649, 8.036], [1.706, 5.946, 4.675], [3.649, 0.469, 3.618], [8.39, 1.782, 6.007], [5.395, 9.181, 5.817], [0.016, 7.776, 2.437], [3.429, 6.299, 7.484], [9.161, 6.117, 0.003]]}}, "structure_relaxed_by_dft": {"cubic_cell_side_angstrom": 10.862, "positions_angstrom": {"Hf": [[1.518, 5.855, 10.363], [0.129, 0.589, 3.1], [3.943, 3.943, 4.455], [6.621, 8.985, 8.972], [7.796, 2.725, 9.178], [10.02, 2.548, 0.53], [1.891, 0.96, 6.145], [2.007, 2.775, 9.376], [5.383, 9.706, 1.732], [7.411, 4.277, 3.346], [3.553, 7.496, 2.491], [6.767, 6.23, 7.95], [5.404, 2.566, 1.131], [1.652, 10.63, 0.437], [0.355, 8.288, 8.08], [10.692, 3.577, 4.249]], "N": [[4.007, 7.787, 6.23], [5.673, 7.607, 1.863], [4.249, 9.321, 3.675], [0.035, 9.665, 9.656], [0.212, 9.788, 1.705], [1.773, 7.762, 3.634], [3.128, 6.756, 0.553], [5.359, 0.795, 2.34], [0.691, 1.496, 10.498], [8.672, 3.149, 4.453], [7.26, 2.769, 1.946], [9.285, 4.087, 10.129], [0.151, 6.423, 0.879], [9.475, 8.211, 4.014], [5.042, 7.26, 9.149], [3.545, 2.014, 5.205], [2.127, 0.916, 2.177], [7.511, 7.052, 9.777], [6.016, 2.023, 10.028], [0.023, 2.654, 2.423], [6.735, 0.674, 5.142], [5.522, 10.523, 7.79]], "O": [[10.655, 5.76, 3.73], [2.122, 7.404, 8.894], [8.474, 5.662, 7.026], [3.306, 9.347, 1.162], [5.136, 5.12, 7.394], [10.467, 6.52, 9.05], [1.57, 10.629, 4.447], [1.4, 7.183, 6.356], [3.628, 5.861, 3.638], [1.354, 3.942, 0.223], [7.798, 6.121, 4.23], [5.892, 3.934, 4.501], [8.968, 8.014, 1.253], [5.196, 4.452, 0.275], [6.855, 4.522, 9.114], [1.85, 4.001, 3.74], [3.864, 2.144, 8.154], [0.368, 1.894, 5.169], [9.257, 0.846, 1.706], [6.797, 2.406, 7.302], [3.455, 2.202, 10.796], [9.229, 0.104, 6.982], [1.038, 4.364, 8.579], [9.699, 8.136, 6.698], [9.318, 2.732, 7.684], [2.926, 4.907, 6.022], [3.232, 4.757, 9.266], [1.245, 9.85, 6.945], [7.656, 5.738, 1.571], [2.886, 10.326, 9.654], [3.7, 10.554, 5.888], [1.151, 1.601, 7.894], [7.434, 9.901, 1.999], [6.966, 8.786, 4.509], [5.391, 9.748, 10.505], [9.232, 0.26, 4.28], [8.186, 9.814, 9.699], [6.893, 8.194, 7.077], [8.977, 1.298, 10.051], [10.783, 4.888, 6.001], [3.989, 3.21, 2.531]], "Zr": [[8.68, 9.504, 5.449], [7.636, 7.676, 2.843], [4.621, 0.571, 9.415], [2.084, 2.946, 1.828], [7.472, 0.967, 2.993], [4.935, 3.789, 9.076], [5.895, 6.325, 0.226], [9.19, 9.949, 0.557], [5.259, 1.337, 6.425], [3.562, 8.315, 10.116], [10.399, 0.532, 8.72], [9.452, 6.478, 5.354], [2.358, 8.859, 5.384], [10.068, 4.643, 8.027], [1.708, 5.926, 4.663], [3.63, 0.482, 3.611], [8.4, 1.779, 6.001], [5.385, 9.171, 5.792], [0.033, 7.771, 2.435], [3.397, 6.276, 7.459], [9.14, 6.143, 10.854]]}}, "run_times": ["melt and quench on the learned potential PET-MAD-S 1.6 (with VASP's single points, to correct its pressure), 6 runs (100 atoms): 6,386 to 14,768 s each on 4 vCPUs (AMD EPYC).", "r²SCAN+rVV10 relaxation in VASP, 6 runs (100 atoms): 406 to 952 s each on 16 vCPUs (AMD EPYC, Intel Xeon).", "r²SCAN response to a field in VASP, 4 runs (100 atoms): 1,127 to 5,245 s each on 16 vCPUs (AMD EPYC, Intel Xeon).", "r²SCAN+rVV10 force constants in VASP, 4 runs (100 atoms): 812 to 1,045 s each on 16 vCPUs (AMD EPYC, Intel Xeon).", "r²SCAN+rVV10 elastic constants in VASP, 6 runs (100 atoms): 886 to 1,203 s each on 16 vCPUs (AMD EPYC, Intel Xeon).", "HSE06 levels in VASP, 4 runs (100 atoms): 248 to 384 s each on 16 vCPUs (AMD EPYC, Intel Xeon).", "r²SCAN optical spectrum in VASP, 4 runs (100 atoms): 690 to 1,916 s each on 16 vCPUs (AMD EPYC)."]}